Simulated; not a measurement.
{"formula": "TiVFe4", "space_group": "F-43m", "property": "Bader charges", "method": {"name": "r²SCAN, with Bader's analysis of the density", "program": "our DFT code", "known_error": "In our tests on over 100 crystals, our DFT code's and VASP's mean charges of an element differed by 0.01 e in the median, and by about 0.3 e at most, in perchlorates, where our DFT code's match a calculation with all the electrons."}, "notes": ["A Bader charge is not an oxidation state: in a salt it's usually smaller, and in an alloy it also counts how the atoms share the space.", "Our own script averages the atoms' charges, and gives any maximum of the density on a bond between two like atoms of a non-metal or metalloid to those atoms.", "Electrons between the atoms, as in an electride, count as an atom's unless the density has a maximum there.", "The remaining notes are on the crystal's structure and ground state.", "r²SCAN puts the magnetic metals Cr, Fe and Co too low in energy beside many of their compounds, so one that has been made can seem unstable, most of all where that element is among its competing phases.", "r²SCAN can give a metal moments that are too large, or that the real one lacks, and can choose the wrong order."], "structure": {"cell": {"a": 6.774}, "sites": [["Ti", "4a", 0, 0, 0], ["V", "4c", 0.25, 0.25, 0.25], ["Fe", "16e", 0.6248, 0.6248, 0.6248]], "relaxed_in": "r²SCAN", "starting_structure": "a calculated one from the Alexandria database"}, "values": {"mean_charges_e": {"Ti": 1.32, "V": 0.84, "Fe": -0.54}, "mean_basin_volumes_Å3": {"Ti": 10.6, "V": 12.0, "Fe": 13.8}}, "ground_state": {"method": "r²SCAN", "program": "our DFT code", "energy_above_hull_meV_per_atom": 91, "magnetic_order": "ferrimagnetic"}, "run_times": {"this_property": ["Our DFT code, r²SCAN single point with Bader charges (6 atoms, 11×11×11 k-mesh, spin-polarised): 51 s on 4 vCPUs (AMD EPYC)."]}}